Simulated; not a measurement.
{"formula": "InGa2Al2", "space_group": "P4/mbm", "property": "relaxed structure and formation energy", "method": {"name": "r²SCAN", "program": "dft", "known_error": "On alloys and other crystals with few anions or none in our tests, it missed measured formation enthalpies by 0.05 eV per atom and volumes by 1.5% on average. Its competing phases and elements may have used any of our builds. Put on one zero, their energies agreed within 0.13 meV per atom in nine of ten, but about one magnetic run in fifty ended in another state."}, "notes": ["A learned potential took the relaxation's first steps, and DFT finished it. No distortion of lower symmetry was looked for, except any that an order of spins or orbitals brings, so the crystal may be unstable against one.", "The hull is built from a list of measured and predicted phases of these elements, in the same method. Most of those were relaxed by a learned potential and then loosely by DFT, which in a few left the potential's cell as it was.", "The states at the Fermi level are averaged over about 0.1 eV.", "The formation energy is relative to tetragonal In, α-Ga and fcc Al.", "Our list of phases has no other structure of this formula, so none was compared."], "values": {"formation_energy_eV_per_atom": 0.11, "energy_above_hull_meV_per_atom": 110, "cohesive_energy_eV_per_atom": 2.94, "band_gap_eV": 0.0, "states_at_fermi_level_per_eV_per_atom": 0.39, "unenhanced_sommerfeld_coefficient_mJ_per_K2_per_mol_of_atoms": 0.92, "density_g_per_cm3": 5.4, "volume_Å3_per_atom": 18.96, "magnetic_order": "none", "dimensions_of_bonding": 3, "is_polar": false, "nearest_neighbours_Å": {"Ga–Al": 2.76, "In–In": 2.91}, "neighbours": {"In": "2 In at 2.91 Å, 4 Al at 3.16 Å and 8 Ga at 3.35 Å", "Ga": "6 Al (2 at 2.76 and 4 at 2.80 Å), 2 Ga at 2.91 Å and 4 In at 3.35 Å", "Al": "6 Ga (2 at 2.76 and 4 at 2.80 Å), 3 Al (2 at 2.91 and 1 at 2.99 Å) and 2 In at 3.16 Å"}, "lowest_mixture_of_other_formulas": [{"formula": "Al", "share_of_atoms": 0.4}, {"formula": "Ga", "share_of_atoms": 0.4}, {"formula": "In", "share_of_atoms": 0.2}], "energy_above_that_mixture_meV_per_atom": 110}, "structure": {"cell": {"a": 8.075, "c": 2.908}, "sites": [["In", "2a", 0, 0, 0], ["Ga", "4h", 0.1638, 0.6638, 0.5], ["Al", "4g", 0.3692, 0.8692, 0]], "relaxed_in": "r²SCAN", "before_relaxation": {"source": "a calculated one from the Alexandria database", "space_group": "P4/mbm", "cell": {"a": 8.075, "c": 3.019}, "sites": [["In", "2a", 0, 0, 0], ["Ga", "4h", 0.1667, 0.6667, 0.5], ["Al", "4g", 0.3716, 0.8716, 0]]}}, "notes_on_the_results": {"notes": ["No moments survive from a start with parallel spins."]}, "run_times": {"relaxation_and_ground_state": ["The learned potential PET-MAD, first guess at the structure, which DFT may not use (10 atoms): 11 s on 4 vCPUs (AMD EPYC).", "r²SCAN single point, 3 runs (10 atoms): from 7 s (162 k-points, light settings) to 22 s (72 k-points, spin-polarised) on 4 vCPUs (Intel Xeon), summing to 42 s.", "r²SCAN relaxation, 2 runs (10 atoms, 6 steps): 11 s (224 k-points) and 15 s (450 k-points) on 16 vCPUs (Intel Xeon).", "r²SCAN single point with band energies (10 atoms, 224 k-points, bands at 141 k-points): 8 s on 16 vCPUs (Intel Xeon).", "Together these used 13 vCPU-minutes."]}}